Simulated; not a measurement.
{"material": "amorphous Sc₂Ti₂O₇ on 4H-SiC", "family": "amorphous insulators on GaN and silicon carbide", "design": {"channel": "4H-SiC", "host": "Ti", "guest": "Sc", "share": 0.5, "nitrogen": 0}, "what": "one periodic stack of amorphous Sc₂Ti₂O₇ and 4H-SiC(0001), with two interfaces", "formula": "Sc18Ti18C120H24O75Si120", "method": "Quenched from the melt with the learned potential PET-MAD, and partly relaxed in r²SCAN with the channel's inner planes held. The barriers use this stack's line-up, HSE06 edges for the channel, and dielectric-dependent PBE0 edges for the vibrating glass. The channel is two mirrored halves, whose backs are capped with hydrogen and face each other across a gap.", "check_against_measurements": {"summary": "Barriers for holes were compared with 18 photoemission values from three groups, mostly of simple oxides on GaN. A change of insulator within one group's values was 0.63 eV off, against 1.03 eV for predicting no change, but among the metal oxides alone it was hardly better than predicting no change. Barriers for electrons failed the same check (1.6 eV off, no better than no change), and oxynitrides, the interface's own dipole and the other properties are unchecked.", "properties": {"barrier for holes": {"bar": "missed, with an error in a change of 0.63 eV, where 0.5 was allowed and predicting no change gives 1.03", "least_change_taken_as_resolved": "0.65 eV"}}, "failed": {"barrier for electrons": "an error in a change of 1.63 eV, against a bar of 0.50 and 1.60 for predicting no change"}}, "known_limit": "Against 12 measured cases on GaN and SiC, ten of this method's conduction edges were within about 0.8 eV, as often high as low. MgO's was about 3 eV too low, and that of an oxide of Al and Ti 1.5 eV too high. So a change in the barrier for electrons between insulators was no better than predicting none.", "caveats": ["By our own rule, a cell is partly crystallised if its cations' strongest Bragg peak is over half a perfect crystal's. Glassy ones have 0.15 to 0.4 of it, and some lie between.", "The hybrid's gaps of these glasses can miss those of real films by about 2 eV either way. Silica's is 9.9 eV against a measured 8.9 (Afanas'ev and Stesmans, 2000), and MgO's barriers on GaN are 2.3 eV for holes and 0.1 for electrons, against a measured 1.2 and 2.8 (Supardan and colleagues, 2019)."], "quench_ps": 13.8, "partly_crystallised": false, "strongest_bragg_peak_of_the_cations": 0.362, "barriers_ev": {"electrons": -0.174, "holes": 2.12}, "r2scan_gap_at_one_k_point_ev": 1.181, "largest_force_left_ev_angstrom": 0.034, "structure_from_learned_potential": {"lattice_angstrom": [[9.228, 5.328, 0.0], [-9.228, 5.328, 0.0], [0.0, 0.0, 45.759]], "sites_fractional": [["Si", 0.0024, 0.5042, 0.5996], ["Si", 0.1676, 0.833, 0.5973], ["Si", 0.0074, 0.0085, 0.5998], ["Si", 0.17, 0.3361, 0.5989], ["Si", 0.3382, 0.6659, 0.6006], ["Si", 0.3356, 0.164, 0.5984], ["Si", 0.5017, 0.4985, 0.5989], ["Si", 0.676, 0.8354, 0.6011], ["Si", 0.498, 0.9985, 0.5977], ["Si", 0.6693, 0.3329, 0.5987], ["Si", 0.832, 0.6628, 0.5973], ["Si", 0.8361, 0.1703, 0.5991], ["C", 0.1707, 0.6675, 0.5855], ["C", 0.333, 0.9985, 0.5839], ["C", 0.1724, 0.1709, 0.5849], ["C", 0.3361, 0.5002, 0.5853], ["C", 0.5054, 0.8338, 0.5867], ["C", 0.5017, 0.332, 0.5853], ["C", 0.6671, 0.6667, 0.5852], ["C", 0.8379, 0.0035, 0.5861], ["C", 0.667, 0.1654, 0.5851], ["C", 0.8353, 0.4985, 0.5842], ["C", 1.0, 0.8349, 0.5859], ["C", 0.0031, 0.3367, 0.5857], ["Si", 0.1674, 0.6665, 0.5441], ["Si", 0.3332, 0.9998, 0.5432], ["Si", 0.1677, 0.1677, 0.5439], ["Si", 0.3337, 0.4999, 0.5441], ["Si", 0.5012, 0.8331, 0.5446], ["Si", 0.5001, 0.3331, 0.544], ["Si", 0.6663, 0.6668, 0.544], ["Si", 0.8339, 0.0005, 0.5445], ["Si", 0.6667, 0.1664, 0.5439], ["Si", 0.8336, 0.4994, 0.5436], ["Si", 0.9998, 0.8339, 0.544], ["Si", 0.0005, 0.334, 0.5442], ["C", 0.1667, 0.5, 0.5302], ["C", 0.3333, 0.8333, 0.5302], ["C", 0.1667, 1.0, 0.5302], ["C", 0.3333, 0.3333, 0.5302], ["C", 0.5, 0.6667, 0.5302], ["C", 0.5, 0.1667, 0.5302], ["C", 0.6667, 0.5, 0.5302], ["C", 0.8333, 0.8333, 0.5302], ["C", 0.6667, 1.0, 0.5302], ["C", 0.8333, 0.3333, 0.5302], ["C", 0.0, 0.6667, 0.5302], ["C", 0.0, 0.1667, 0.5302], ["Si", 0.1667, 0.5, 0.4888], ["Si", 0.3333, 0.8333, 0.4888], ["Si", 0.1667, 1.0, 0.4888], ["Si", 0.3333, 0.3333, 0.4888], ["Si", 0.5, 0.6667, 0.4888], ["Si", 0.5, 0.1667, 0.4888], ["Si", 0.6667, 0.5, 0.4888], ["Si", 0.8333, 0.8333, 0.4888], ["Si", 0.6667, 1.0, 0.4888], ["Si", 0.8333, 0.3333, 0.4888], ["Si", 0.0, 0.6667, 0.4888], ["Si", 0.0, 0.1667, 0.4888], ["C", 0.1667, 0.6667, 0.4751], ["C", 0.3333, 0.0, 0.4751], ["C", 0.1667, 0.1667, 0.4751], ["C", 0.3333, 0.5, 0.4751], ["C", 0.5, 0.8333, 0.4751], ["C", 0.5, 0.3333, 0.4751], ["C", 0.6667, 0.6667, 0.4751], ["C", 0.8333, 0.0, 0.4751], ["C", 0.6667, 0.1667, 0.4751], ["C", 0.8333, 0.5, 0.4751], ["C", 0.0, 0.8333, 0.4751], ["C", 0.0, 0.3333, 0.4751], ["Si", 0.1667, 0.6667, 0.4338], ["Si", 0.3333, 0.0, 0.4338], ["Si", 0.1667, 0.1667, 0.4338], ["Si", 0.3333, 0.5, 0.4338], ["Si", 0.5, 0.8333, 0.4338], ["Si", 0.5, 0.3333, 0.4338], ["Si", 0.6667, 0.6667, 0.4338], ["Si", 0.8333, 0.0, 0.4338], ["Si", 0.6667, 0.1667, 0.4338], ["Si", 0.8333, 0.5, 0.4338], ["Si", 0.0, 0.8333, 0.4338], ["Si", 0.0, 0.3333, 0.4338], ["C", 1.0, 0.5, 0.4202], ["C", 0.1667, 0.8333, 0.4202], ["C", 0.0, 0.0, 0.4202], ["C", 0.1667, 0.3333, 0.4202], ["C", 0.3333, 0.6667, 0.4202], ["C", 0.3333, 0.1667, 0.4202], ["C", 0.5, 0.5, 0.4202], ["C", 0.6667, 0.8333, 0.4202], ["C", 0.5, 1.0, 0.4202], ["C", 0.6667, 0.3333, 0.4202], ["C", 0.8333, 0.6667, 0.4202], ["C", 0.8333, 0.1667, 0.4202], ["Si", 1.0, 0.5, 0.3788], ["Si", 0.1667, 0.8333, 0.3788], ["Si", 0.0, 0.0, 0.3788], ["Si", 0.1667, 0.3333, 0.3788], ["Si", 0.3333, 0.6667, 0.3788], ["Si", 0.3333, 0.1667, 0.3788], ["Si", 0.5, 0.5, 0.3788], ["Si", 0.6667, 0.8333, 0.3788], ["Si", 0.5, 1.0, 0.3788], ["Si", 0.6667, 0.3333, 0.3788], ["Si", 0.8333, 0.6667, 0.3788], ["Si", 0.8333, 0.1667, 0.3788], ["C", 0.1667, 0.6667, 0.365], ["C", 0.3333, 0.0, 0.365], ["C", 0.1667, 0.1667, 0.365], ["C", 0.3333, 0.5, 0.365], ["C", 0.5, 0.8333, 0.365], ["C", 0.5, 0.3333, 0.365], ["C", 0.6667, 0.6667, 0.365], ["C", 0.8333, 0.0, 0.365], ["C", 0.6667, 0.1667, 0.365], ["C", 0.8333, 0.5, 0.365], ["C", 0.0, 0.8333, 0.365], ["C", 0.0, 0.3333, 0.365], ["H", 0.1667, 0.6667, 0.3416], ["H", 0.3333, 0.0, 0.3416], ["H", 0.1667, 0.1667, 0.3416], ["H", 0.3333, 0.5, 0.3416], ["H", 0.5, 0.8333, 0.3416], ["H", 0.5, 0.3333, 0.3416], ["H", 0.6667, 0.6667, 0.3416], ["H", 0.8333, 0.0, 0.3416], ["H", 0.6667, 0.1667, 0.3416], ["H", 0.8333, 0.5, 0.3416], ["H", 0.0, 0.8333, 0.3416], ["H", 0.0, 0.3333, 0.3416], ["Si", 0.9961, 0.4958, 0.9994], ["Si", 0.1618, 0.8335, 0.9987], ["Si", 0.9999, 0.0003, 0.9996], ["Si", 0.1711, 0.3334, 0.0], ["Si", 0.332, 0.6665, 0.0006], ["Si", 0.3335, 0.1673, 0.0004], ["Si", 0.4999, 0.501, 0.0001], ["Si", 0.6645, 0.8326, 0.9993], ["Si", 0.5001, 0.0012, 0.9992], ["Si", 0.6682, 0.331, 0.9988], ["Si", 0.8314, 0.6658, 0.9995], ["Si", 0.8313, 0.164, 0.9988], ["C", 0.1628, 0.6655, 0.0126], ["C", 0.3318, 0.9989, 0.0128], ["C", 0.1678, 0.1666, 0.0142], ["C", 0.3338, 0.5013, 0.0143], ["C", 0.4982, 0.8342, 0.0135], ["C", 0.502, 0.3333, 0.0131], ["C", 0.6657, 0.6669, 0.0134], ["C", 0.8324, 0.9999, 0.013], ["C", 0.6669, 0.1655, 0.0137], ["C", 0.8318, 0.4978, 0.0134], ["C", 0.9978, 0.8328, 0.0139], ["C", 0.0001, 0.3311, 0.0124], ["Si", 0.1655, 0.6664, 0.0545], ["Si", 0.3329, 0.9997, 0.0546], ["Si", 0.167, 0.1666, 0.0551], ["Si", 0.3335, 0.5003, 0.0552], ["Si", 0.4999, 0.8338, 0.0548], ["Si", 0.5007, 0.3334, 0.0547], ["Si", 0.6666, 0.6669, 0.0547], ["Si", 0.8331, 0.0001, 0.0545], ["Si", 0.6668, 0.1664, 0.0548], ["Si", 0.8329, 0.4994, 0.0547], ["Si", 0.9997, 0.8333, 0.0548], ["Si", 0.9998, 0.3327, 0.0545], ["C", 0.1667, 0.5, 0.0687], ["C", 0.3333, 0.8333, 0.0687], ["C", 0.1667, 1.0, 0.0687], ["C", 0.3333, 0.3333, 0.0687], ["C", 0.5, 0.6667, 0.0687], ["C", 0.5, 0.1667, 0.0687], ["C", 0.6667, 0.5, 0.0687], ["C", 0.8333, 0.8333, 0.0687], ["C", 0.6667, 1.0, 0.0687], ["C", 0.8333, 0.3333, 0.0687], ["C", 0.0, 0.6667, 0.0687], ["C", 0.0, 0.1667, 0.0687], ["Si", 0.1667, 0.5, 0.11], ["Si", 0.3333, 0.8333, 0.11], ["Si", 0.1667, 1.0, 0.11], ["Si", 0.3333, 0.3333, 0.11], ["Si", 0.5, 0.6667, 0.11], ["Si", 0.5, 0.1667, 0.11], ["Si", 0.6667, 0.5, 0.11], ["Si", 0.8333, 0.8333, 0.11], ["Si", 0.6667, 1.0, 0.11], ["Si", 0.8333, 0.3333, 0.11], ["Si", 0.0, 0.6667, 0.11], ["Si", 0.0, 0.1667, 0.11], ["C", 0.1667, 0.6667, 0.1238], ["C", 0.3333, 0.0, 0.1238], ["C", 0.1667, 0.1667, 0.1238], ["C", 0.3333, 0.5, 0.1238], ["C", 0.5, 0.8333, 0.1238], ["C", 0.5, 0.3333, 0.1238], ["C", 0.6667, 0.6667, 0.1238], ["C", 0.8333, 0.0, 0.1238], ["C", 0.6667, 0.1667, 0.1238], ["C", 0.8333, 0.5, 0.1238], ["C", 0.0, 0.8333, 0.1238], ["C", 0.0, 0.3333, 0.1238], ["Si", 0.1667, 0.6667, 0.1651], ["Si", 0.3333, 0.0, 0.1651], ["Si", 0.1667, 0.1667, 0.1651], ["Si", 0.3333, 0.5, 0.1651], ["Si", 0.5, 0.8333, 0.1651], ["Si", 0.5, 0.3333, 0.1651], ["Si", 0.6667, 0.6667, 0.1651], ["Si", 0.8333, 0.0, 0.1651], ["Si", 0.6667, 0.1667, 0.1651], ["Si", 0.8333, 0.5, 0.1651], ["Si", 0.0, 0.8333, 0.1651], ["Si", 0.0, 0.3333, 0.1651], ["C", 1.0, 0.5, 0.1787], ["C", 0.1667, 0.8333, 0.1787], ["C", 0.0, 0.0, 0.1787], ["C", 0.1667, 0.3333, 0.1787], ["C", 0.3333, 0.6667, 0.1787], ["C", 0.3333, 0.1667, 0.1787], ["C", 0.5, 0.5, 0.1787], ["C", 0.6667, 0.8333, 0.1787], ["C", 0.5, 1.0, 0.1787], ["C", 0.6667, 0.3333, 0.1787], ["C", 0.8333, 0.6667, 0.1787], ["C", 0.8333, 0.1667, 0.1787], ["Si", 1.0, 0.5, 0.2201], ["Si", 0.1667, 0.8333, 0.2201], ["Si", 0.0, 0.0, 0.2201], ["Si", 0.1667, 0.3333, 0.2201], ["Si", 0.3333, 0.6667, 0.2201], ["Si", 0.3333, 0.1667, 0.2201], ["Si", 0.5, 0.5, 0.2201], ["Si", 0.6667, 0.8333, 0.2201], ["Si", 0.5, 1.0, 0.2201], ["Si", 0.6667, 0.3333, 0.2201], ["Si", 0.8333, 0.6667, 0.2201], ["Si", 0.8333, 0.1667, 0.2201], ["C", 0.1667, 0.6667, 0.2339], ["C", 0.3333, 0.0, 0.2339], ["C", 0.1667, 0.1667, 0.2339], ["C", 0.3333, 0.5, 0.2339], ["C", 0.5, 0.8333, 0.2339], ["C", 0.5, 0.3333, 0.2339], ["C", 0.6667, 0.6667, 0.2339], ["C", 0.8333, 0.0, 0.2339], ["C", 0.6667, 0.1667, 0.2339], ["C", 0.8333, 0.5, 0.2339], ["C", 0.0, 0.8333, 0.2339], ["C", 0.0, 0.3333, 0.2339], ["H", 0.1667, 0.6667, 0.2573], ["H", 0.3333, 0.0, 0.2573], ["H", 0.1667, 0.1667, 0.2573], ["H", 0.3333, 0.5, 0.2573], ["H", 0.5, 0.8333, 0.2573], ["H", 0.5, 0.3333, 0.2573], ["H", 0.6667, 0.6667, 0.2573], ["H", 0.8333, 0.0, 0.2573], ["H", 0.6667, 0.1667, 0.2573], ["H", 0.8333, 0.5, 0.2573], ["H", 0.0, 0.8333, 0.2573], ["H", 0.0, 0.3333, 0.2573], ["O", 0.9949, 0.3015, 0.8068], ["O", 0.9162, 0.912, 0.8563], ["O", 0.4077, 0.8138, 0.7974], ["O", 0.1418, 0.7799, 0.6889], ["Ti", 0.8511, 0.3242, 0.937], ["O", 0.8337, 0.6588, 0.9644], ["Sc", 0.3892, 0.2304, 0.71], ["Ti", 0.3265, 0.1877, 0.8521], ["O", 0.3453, 0.6549, 0.6355], ["O", 0.6512, 0.6404, 0.6805], ["O", 0.9402, 0.8284, 0.6728], ["Sc", 0.6583, 0.1318, 0.6606], ["O", 0.4553, 0.0205, 0.6875], ["O", 0.0347, 0.0424, 0.6346], ["O", 0.6124, 0.1301, 0.8139], ["Ti", 0.6567, 0.4904, 0.6588], ["Sc", 0.8526, 0.1002, 0.7161], ["O", 0.2006, 0.2065, 0.9147], ["O", 0.1508, 0.4639, 0.8671], ["Ti", 0.8188, 0.274, 0.822], ["O", 0.7134, 0.6332, 0.8843], ["Sc", 0.0578, 0.8583, 0.8369], ["O", 0.1692, 0.2314, 0.8576], ["O", 0.0448, 0.0075, 0.8056], ["O", 0.4444, 0.9492, 0.8563], ["O", 0.1495, 0.5853, 0.7653], ["Sc", 0.005, 0.5169, 0.878], ["O", 0.6566, 0.1704, 0.913], ["O", 0.1684, 0.3392, 0.6357], ["O", 0.2227, 0.1163, 0.7378], ["Sc", 0.6458, 0.9598, 0.9346], ["O", 0.1949, 0.3367, 0.9648], ["O", 0.5177, 0.2568, 0.865], ["O", 0.3267, 0.6649, 0.9649], ["Ti", 0.5068, 0.8981, 0.7107], ["O", 0.1183, 0.8332, 0.7509], ["O", 0.8031, 0.3357, 0.7826], ["O", 0.8737, 0.9253, 0.7139], ["O", 0.0209, 0.1882, 0.6828], ["Sc", 0.369, 0.5546, 0.6698], ["O", 0.0043, 0.5163, 0.6355], ["O", 0.501, 0.3293, 0.9209], ["O", 0.8497, 0.4793, 0.9123], ["O", 0.3147, 0.4818, 0.9131], ["O", 0.5998, 0.2865, 0.7359], ["Sc", 0.6259, 0.1315, 0.8671], ["Sc", 0.0721, 0.9223, 0.7156], ["O", 0.3428, 0.0239, 0.9162], ["Sc", 0.9849, 0.1108, 0.8331], ["O", 0.2051, 0.8682, 0.8062], ["Sc", 0.1406, 0.6283, 0.7179], ["Ti", 0.1469, 0.3329, 0.8915], ["O", 0.8228, 0.168, 0.962], ["O", 0.6485, 0.0263, 0.7382], ["O", 0.8108, 0.2688, 0.6911], ["Ti", 0.9889, 0.6968, 0.6615], ["Ti", 0.8366, 0.8255, 0.8914], ["O", 0.9273, 0.4828, 0.7322], ["Sc", 0.9818, 0.6707, 0.9387], ["Sc", 0.6121, 0.1553, 0.7662], ["O", 0.7617, 0.9296, 0.9049], ["Ti", 0.3107, 0.9816, 0.6585], ["O", 0.3387, 0.1717, 0.9635], ["Sc", 0.0044, 0.3602, 0.6631], ["Sc", 0.2722, 0.8588, 0.8854], ["O", 0.5078, 0.4924, 0.6349], ["Ti", 0.4176, 0.963, 0.8152], ["Ti", 0.4952, 0.1621, 0.9367], ["O", 0.3429, 0.1755, 0.8146], ["O", 0.9775, 0.3183, 0.9097], ["O", 0.998, 0.8379, 0.9122], ["O", 0.5842, 0.3456, 0.6851], ["O", 0.4802, 0.0027, 0.6337], ["O", 0.6723, 0.3139, 0.9628], ["O", 0.5075, 0.0167, 0.9631], ["O", 0.3276, 0.1411, 0.6345], ["O", 0.4027, 0.0281, 0.7733], ["Ti", 0.2517, 0.787, 0.7708], ["O", 0.6562, 0.8382, 0.9642], ["O", 0.3223, 0.3404, 0.6842], ["Ti", 0.7611, 0.3885, 0.7114], ["O", 0.1494, 0.8349, 0.9629], ["O", 0.8348, 0.1874, 0.6348], ["O", 0.8456, 0.5427, 0.6822], ["O", 0.8117, 0.3779, 0.8538], ["Ti", 0.9883, 0.3891, 0.7692], ["Ti", 0.1609, 0.1866, 0.6622], ["O", 0.446, 0.8209, 0.9112], ["O", 0.9789, 0.482, 0.9627], ["O", 0.3401, 0.8033, 0.7341], ["O", 0.4862, 0.4898, 0.9646], ["O", 0.7048, 0.838, 0.6363], ["O", 0.6678, 0.3316, 0.6345], ["O", 0.0818, 0.7117, 0.8602], ["O", 0.225, 0.0616, 0.6832], ["O", 0.0121, 0.0102, 0.9646], ["O", 0.4694, 0.7302, 0.6954], ["Sc", 0.1479, 0.0147, 0.936], ["O", 0.1568, 0.6623, 0.9121], ["Ti", 0.3437, 0.3565, 0.9401], ["Ti", 0.3148, 0.6544, 0.9261], ["Ti", 0.7608, 0.8336, 0.6759], ["O", 0.6945, 0.9819, 0.6835], ["O", 0.8054, 0.1267, 0.8464], ["O", 0.1649, 0.5098, 0.6878], ["O", 0.8244, 0.639, 0.6326], ["Sc", 0.66, 0.4335, 0.8909], ["Sc", 0.2133, 0.0434, 0.7795], ["O", 0.2222, 0.9979, 0.8619], ["O", 0.1665, 0.8343, 0.6339], ["O", 0.9762, 0.2567, 0.7456]]}, "structure_after_r2scan": {"lattice_angstrom": [[9.228, 5.328, 0.0], [-9.228, 5.328, 0.0], [0.0, 0.0, 45.759]], "sites_fractional": [["Si", 0.001, 0.5035, 0.5999], ["Si", 0.1653, 0.8318, 0.5979], ["Si", 0.0054, 0.007, 0.6], ["Si", 0.1684, 0.3355, 0.5987], ["Si", 0.3377, 0.6653, 0.6011], ["Si", 0.3348, 0.1657, 0.5976], ["Si", 0.4992, 0.4974, 0.5983], ["Si", 0.6725, 0.8345, 0.6019], ["Si", 0.4981, 0.9999, 0.5979], ["Si", 0.6687, 0.3337, 0.5973], ["Si", 0.8288, 0.6611, 0.5976], ["Si", 0.8341, 0.1708, 0.5998], ["C", 0.1701, 0.6676, 0.5862], ["C", 0.3314, 0.998, 0.5844], ["C", 0.1703, 0.1701, 0.5848], ["C", 0.3343, 0.4999, 0.5852], ["C", 0.5038, 0.8341, 0.5871], ["C", 0.5008, 0.3323, 0.5846], ["C", 0.6654, 0.6668, 0.5855], ["C", 0.8357, 0.0027, 0.5869], ["C", 0.6663, 0.1654, 0.5849], ["C", 0.8353, 0.4996, 0.5841], ["C", 0.9981, 0.8336, 0.5864], ["C", 0.0015, 0.3359, 0.5859], ["Si", 0.1675, 0.6665, 0.5444], ["Si", 0.3328, 0.9993, 0.5434], ["Si", 0.1673, 0.1676, 0.5437], ["Si", 0.3333, 0.4999, 0.544], ["Si", 0.501, 0.8332, 0.5448], ["Si", 0.4998, 0.333, 0.5435], ["Si", 0.6661, 0.667, 0.5441], ["Si", 0.8334, 0.0003, 0.5448], ["Si", 0.6667, 0.1661, 0.5437], ["Si", 0.8339, 0.4997, 0.5435], ["Si", 0.9993, 0.8334, 0.5442], ["Si", 0.0002, 0.3339, 0.5443], ["C", 0.1667, 0.5, 0.5302], ["C", 0.3333, 0.8333, 0.5302], ["C", 0.1667, 1.0, 0.5302], ["C", 0.3333, 0.3333, 0.5302], ["C", 0.5, 0.6667, 0.5302], ["C", 0.5, 0.1667, 0.5302], ["C", 0.6667, 0.5, 0.5302], ["C", 0.8333, 0.8333, 0.5302], ["C", 0.6667, 1.0, 0.5302], ["C", 0.8333, 0.3333, 0.5302], ["C", 0.0, 0.6667, 0.5302], ["C", 0.0, 0.1667, 0.5302], ["Si", 0.1667, 0.5, 0.4888], ["Si", 0.3333, 0.8333, 0.4888], ["Si", 0.1667, 1.0, 0.4888], ["Si", 0.3333, 0.3333, 0.4888], ["Si", 0.5, 0.6667, 0.4888], ["Si", 0.5, 0.1667, 0.4888], ["Si", 0.6667, 0.5, 0.4888], ["Si", 0.8333, 0.8333, 0.4888], ["Si", 0.6667, 1.0, 0.4888], ["Si", 0.8333, 0.3333, 0.4888], ["Si", 0.0, 0.6667, 0.4888], ["Si", 0.0, 0.1667, 0.4888], ["C", 0.1667, 0.6667, 0.4751], ["C", 0.3333, 0.0, 0.4751], ["C", 0.1667, 0.1667, 0.4751], ["C", 0.3333, 0.5, 0.4751], ["C", 0.5, 0.8333, 0.4751], ["C", 0.5, 0.3333, 0.4751], ["C", 0.6667, 0.6667, 0.4751], ["C", 0.8333, 0.0, 0.4751], ["C", 0.6667, 0.1667, 0.4751], ["C", 0.8333, 0.5, 0.4751], ["C", 0.0, 0.8333, 0.4751], ["C", 0.0, 0.3333, 0.4751], ["Si", 0.1667, 0.6667, 0.4338], ["Si", 0.3333, 0.0, 0.4338], ["Si", 0.1667, 0.1667, 0.4338], ["Si", 0.3333, 0.5, 0.4338], ["Si", 0.5, 0.8333, 0.4338], ["Si", 0.5, 0.3333, 0.4338], ["Si", 0.6667, 0.6667, 0.4338], ["Si", 0.8333, 0.0, 0.4338], ["Si", 0.6667, 0.1667, 0.4338], ["Si", 0.8333, 0.5, 0.4338], ["Si", 0.0, 0.8333, 0.4338], ["Si", 0.0, 0.3333, 0.4338], ["C", 1.0, 0.5, 0.4202], ["C", 0.1667, 0.8333, 0.4202], ["C", 0.0, 0.0, 0.4202], ["C", 0.1667, 0.3333, 0.4202], ["C", 0.3333, 0.6667, 0.4202], ["C", 0.3333, 0.1667, 0.4202], ["C", 0.5, 0.5, 0.4202], ["C", 0.6667, 0.8333, 0.4202], ["C", 0.5, 1.0, 0.4202], ["C", 0.6667, 0.3333, 0.4202], ["C", 0.8333, 0.6667, 0.4202], ["C", 0.8333, 0.1667, 0.4202], ["Si", 1.0, 0.5, 0.3788], ["Si", 0.1667, 0.8333, 0.3788], ["Si", 0.0, 0.0, 0.3788], ["Si", 0.1667, 0.3333, 0.3788], ["Si", 0.3333, 0.6667, 0.3788], ["Si", 0.3333, 0.1667, 0.3788], ["Si", 0.5, 0.5, 0.3788], ["Si", 0.6667, 0.8333, 0.3788], ["Si", 0.5, 1.0, 0.3788], ["Si", 0.6667, 0.3333, 0.3788], ["Si", 0.8333, 0.6667, 0.3788], ["Si", 0.8333, 0.1667, 0.3788], ["C", 0.1667, 0.6667, 0.365], ["C", 0.3333, 0.0, 0.365], ["C", 0.1667, 0.1667, 0.365], ["C", 0.3333, 0.5, 0.365], ["C", 0.5, 0.8333, 0.365], ["C", 0.5, 0.3333, 0.365], ["C", 0.6667, 0.6667, 0.365], ["C", 0.8333, 0.0, 0.365], ["C", 0.6667, 0.1667, 0.365], ["C", 0.8333, 0.5, 0.365], ["C", 0.0, 0.8333, 0.365], ["C", 0.0, 0.3333, 0.365], ["H", 0.1667, 0.6667, 0.3416], ["H", 0.3333, 0.0, 0.3416], ["H", 0.1667, 0.1667, 0.3416], ["H", 0.3333, 0.5, 0.3416], ["H", 0.5, 0.8333, 0.3416], ["H", 0.5, 0.3333, 0.3416], ["H", 0.6667, 0.6667, 0.3416], ["H", 0.8333, 0.0, 0.3416], ["H", 0.6667, 0.1667, 0.3416], ["H", 0.8333, 0.5, 0.3416], ["H", 0.0, 0.8333, 0.3416], ["H", 0.0, 0.3333, 0.3416], ["Si", 0.9955, 0.4959, 0.9999], ["Si", 0.1609, 0.8331, 0.999], ["Si", 0.999, 0.9999, 0.9999], ["Si", 0.1701, 0.3329, 0.0005], ["Si", 0.331, 0.6662, 0.0008], ["Si", 0.3324, 0.1669, 0.0008], ["Si", 0.499, 0.5009, 0.0003], ["Si", 0.6638, 0.8326, 0.9995], ["Si", 0.4991, 0.0009, 0.9996], ["Si", 0.6677, 0.3308, 0.9992], ["Si", 0.8307, 0.6657, 0.9999], ["Si", 0.8306, 0.1636, 0.9993], ["C", 0.1624, 0.6654, 0.0126], ["C", 0.331, 0.9986, 0.0128], ["C", 0.1669, 0.1661, 0.0143], ["C", 0.333, 0.5013, 0.0144], ["C", 0.4973, 0.8337, 0.0135], ["C", 0.5012, 0.3331, 0.0131], ["C", 0.665, 0.6668, 0.0133], ["C", 0.8317, 0.9995, 0.0131], ["C", 0.6662, 0.1653, 0.0138], ["C", 0.8312, 0.4978, 0.0136], ["C", 0.9972, 0.8326, 0.014], ["C", 0.9995, 0.331, 0.0124], ["Si", 0.1653, 0.6664, 0.0546], ["Si", 0.3326, 0.9995, 0.0546], ["Si", 0.1668, 0.1664, 0.0552], ["Si", 0.3334, 0.5003, 0.0552], ["Si", 0.4996, 0.8336, 0.0548], ["Si", 0.5006, 0.3333, 0.0547], ["Si", 0.6664, 0.6669, 0.0547], ["Si", 0.8329, 0.9999, 0.0546], ["Si", 0.6667, 0.1663, 0.0549], ["Si", 0.8327, 0.4993, 0.0548], ["Si", 0.9995, 0.8332, 0.0548], ["Si", 0.9997, 0.3326, 0.0546], ["C", 0.1667, 0.5, 0.0687], ["C", 0.3333, 0.8333, 0.0687], ["C", 0.1667, 1.0, 0.0687], ["C", 0.3333, 0.3333, 0.0687], ["C", 0.5, 0.6667, 0.0687], ["C", 0.5, 0.1667, 0.0687], ["C", 0.6667, 0.5, 0.0687], ["C", 0.8333, 0.8333, 0.0687], ["C", 0.6667, 1.0, 0.0687], ["C", 0.8333, 0.3333, 0.0687], ["C", 0.0, 0.6667, 0.0687], ["C", 0.0, 0.1667, 0.0687], ["Si", 0.1667, 0.5, 0.11], ["Si", 0.3333, 0.8333, 0.11], ["Si", 0.1667, 1.0, 0.11], ["Si", 0.3333, 0.3333, 0.11], ["Si", 0.5, 0.6667, 0.11], ["Si", 0.5, 0.1667, 0.11], ["Si", 0.6667, 0.5, 0.11], ["Si", 0.8333, 0.8333, 0.11], ["Si", 0.6667, 1.0, 0.11], ["Si", 0.8333, 0.3333, 0.11], ["Si", 0.0, 0.6667, 0.11], ["Si", 0.0, 0.1667, 0.11], ["C", 0.1667, 0.6667, 0.1238], ["C", 0.3333, 0.0, 0.1238], ["C", 0.1667, 0.1667, 0.1238], ["C", 0.3333, 0.5, 0.1238], ["C", 0.5, 0.8333, 0.1238], ["C", 0.5, 0.3333, 0.1238], ["C", 0.6667, 0.6667, 0.1238], ["C", 0.8333, 0.0, 0.1238], ["C", 0.6667, 0.1667, 0.1238], ["C", 0.8333, 0.5, 0.1238], ["C", 0.0, 0.8333, 0.1238], ["C", 0.0, 0.3333, 0.1238], ["Si", 0.1667, 0.6667, 0.1651], ["Si", 0.3333, 0.0, 0.1651], ["Si", 0.1667, 0.1667, 0.1651], ["Si", 0.3333, 0.5, 0.1651], ["Si", 0.5, 0.8333, 0.1651], ["Si", 0.5, 0.3333, 0.1651], ["Si", 0.6667, 0.6667, 0.1651], ["Si", 0.8333, 0.0, 0.1651], ["Si", 0.6667, 0.1667, 0.1651], ["Si", 0.8333, 0.5, 0.1651], ["Si", 0.0, 0.8333, 0.1651], ["Si", 0.0, 0.3333, 0.1651], ["C", 1.0, 0.5, 0.1787], ["C", 0.1667, 0.8333, 0.1787], ["C", 0.0, 0.0, 0.1787], ["C", 0.1667, 0.3333, 0.1787], ["C", 0.3333, 0.6667, 0.1787], ["C", 0.3333, 0.1667, 0.1787], ["C", 0.5, 0.5, 0.1787], ["C", 0.6667, 0.8333, 0.1787], ["C", 0.5, 1.0, 0.1787], ["C", 0.6667, 0.3333, 0.1787], ["C", 0.8333, 0.6667, 0.1787], ["C", 0.8333, 0.1667, 0.1787], ["Si", 1.0, 0.5, 0.2201], ["Si", 0.1667, 0.8333, 0.2201], ["Si", 0.0, 0.0, 0.2201], ["Si", 0.1667, 0.3333, 0.2201], ["Si", 0.3333, 0.6667, 0.2201], ["Si", 0.3333, 0.1667, 0.2201], ["Si", 0.5, 0.5, 0.2201], ["Si", 0.6667, 0.8333, 0.2201], ["Si", 0.5, 1.0, 0.2201], ["Si", 0.6667, 0.3333, 0.2201], ["Si", 0.8333, 0.6667, 0.2201], ["Si", 0.8333, 0.1667, 0.2201], ["C", 0.1667, 0.6667, 0.2339], ["C", 0.3333, 0.0, 0.2339], ["C", 0.1667, 0.1667, 0.2339], ["C", 0.3333, 0.5, 0.2339], ["C", 0.5, 0.8333, 0.2339], ["C", 0.5, 0.3333, 0.2339], ["C", 0.6667, 0.6667, 0.2339], ["C", 0.8333, 0.0, 0.2339], ["C", 0.6667, 0.1667, 0.2339], ["C", 0.8333, 0.5, 0.2339], ["C", 0.0, 0.8333, 0.2339], ["C", 0.0, 0.3333, 0.2339], ["H", 0.1667, 0.6667, 0.2573], ["H", 0.3333, 0.0, 0.2573], ["H", 0.1667, 0.1667, 0.2573], ["H", 0.3333, 0.5, 0.2573], ["H", 0.5, 0.8333, 0.2573], ["H", 0.5, 0.3333, 0.2573], ["H", 0.6667, 0.6667, 0.2573], ["H", 0.8333, 0.0, 0.2573], ["H", 0.6667, 0.1667, 0.2573], ["H", 0.8333, 0.5, 0.2573], ["H", 0.0, 0.8333, 0.2573], ["H", 0.0, 0.3333, 0.2573], ["O", 0.9922, 0.3037, 0.807], ["O", 0.9145, 0.9114, 0.8561], ["O", 0.4087, 0.826, 0.7967], ["O", 0.1138, 0.7639, 0.6923], ["Ti", 0.8467, 0.3251, 0.9382], ["O", 0.8325, 0.6581, 0.9647], ["Sc", 0.3867, 0.2218, 0.7091], ["Ti", 0.3209, 0.1794, 0.8529], ["O", 0.3482, 0.6537, 0.636], ["O", 0.6245, 0.6171, 0.6802], ["O", 0.92, 0.8237, 0.6745], ["Sc", 0.6572, 0.1631, 0.6608], ["O", 0.4443, 0.0239, 0.6883], ["O", 0.034, 0.0385, 0.6348], ["O", 0.6085, 0.1361, 0.8134], ["Ti", 0.647, 0.4809, 0.6586], ["Sc", 0.8517, 0.1089, 0.7145], ["O", 0.1978, 0.2053, 0.9146], ["O", 0.1467, 0.4599, 0.8669], ["Ti", 0.8157, 0.2734, 0.822], ["O", 0.7077, 0.6345, 0.8858], ["Sc", 0.0543, 0.855, 0.837], ["O", 0.1696, 0.2289, 0.8572], ["O", 0.0447, 0.0097, 0.8057], ["O", 0.4397, 0.9551, 0.8557], ["O", 0.1508, 0.588, 0.7656], ["Sc", 0.0026, 0.5131, 0.8787], ["O", 0.6542, 0.1693, 0.9132], ["O", 0.1668, 0.3363, 0.6355], ["O", 0.215, 0.1125, 0.7365], ["Sc", 0.646, 0.9615, 0.9352], ["O", 0.1935, 0.3344, 0.9652], ["O", 0.5125, 0.2553, 0.8662], ["O", 0.3243, 0.6641, 0.9648], ["Ti", 0.5106, 0.913, 0.71], ["O", 0.1175, 0.839, 0.7515], ["O", 0.8021, 0.3405, 0.7828], ["O", 0.8463, 0.9196, 0.7135], ["O", 0.0227, 0.1897, 0.6832], ["Sc", 0.3848, 0.5552, 0.6692], ["O", 0.0016, 0.5132, 0.6358], ["O", 0.4995, 0.329, 0.9215], ["O", 0.847, 0.4791, 0.9126], ["O", 0.3114, 0.4807, 0.9135], ["O", 0.5975, 0.2982, 0.7359], ["Sc", 0.6235, 0.134, 0.8676], ["Sc", 0.0619, 0.9166, 0.7152], ["O", 0.3398, 0.0212, 0.9166], ["Sc", 0.982, 0.1085, 0.8332], ["O", 0.1988, 0.8627, 0.8056], ["Sc", 0.142, 0.6236, 0.7177], ["Ti", 0.1439, 0.3317, 0.8922], ["O", 0.8218, 0.1678, 0.9623], ["O", 0.6438, 0.0382, 0.7374], ["O", 0.8216, 0.2817, 0.6913], ["Ti", 0.9748, 0.7043, 0.6628], ["Ti", 0.8348, 0.8266, 0.8916], ["O", 0.9277, 0.4857, 0.7328], ["Sc", 0.979, 0.6709, 0.9389], ["Sc", 0.6071, 0.1652, 0.766], ["O", 0.7649, 0.9342, 0.9053], ["Ti", 0.3136, 0.992, 0.6562], ["O", 0.337, 0.171, 0.9637], ["Sc", 0.013, 0.3654, 0.6625], ["Sc", 0.2692, 0.8567, 0.8859], ["O", 0.4991, 0.4846, 0.6342], ["Ti", 0.4123, 0.9752, 0.8151], ["Ti", 0.4919, 0.1594, 0.9372], ["O", 0.3442, 0.147, 0.8161], ["O", 0.9786, 0.3204, 0.9106], ["O", 0.9942, 0.8375, 0.9124], ["O", 0.582, 0.3182, 0.6823], ["O", 0.4831, 0.0107, 0.6341], ["O", 0.6735, 0.3144, 0.963], ["O", 0.5056, 0.0164, 0.9634], ["O", 0.3289, 0.1488, 0.6341], ["O", 0.3981, 0.0303, 0.7713], ["Ti", 0.257, 0.7907, 0.7703], ["O", 0.6548, 0.8389, 0.9644], ["O", 0.3261, 0.3358, 0.6836], ["Ti", 0.7634, 0.3959, 0.7116], ["O", 0.1471, 0.8337, 0.963], ["O", 0.8312, 0.1925, 0.6354], ["O", 0.8283, 0.5419, 0.683], ["O", 0.8065, 0.3727, 0.8543], ["Ti", 0.9868, 0.3916, 0.7694], ["Ti", 0.158, 0.1831, 0.6617], ["O", 0.4458, 0.8211, 0.911], ["O", 0.977, 0.4817, 0.963], ["O", 0.3408, 0.7984, 0.7321], ["O", 0.4847, 0.4901, 0.9648], ["O", 0.6896, 0.8326, 0.6378], ["O", 0.6675, 0.3337, 0.6329], ["O", 0.0768, 0.7088, 0.8606], ["O", 0.2153, 0.0535, 0.6823], ["O", 0.0101, 0.0094, 0.9649], ["O", 0.5087, 0.7511, 0.6943], ["Sc", 0.1446, 0.0139, 0.9364], ["O", 0.1559, 0.6622, 0.9122], ["Ti", 0.3422, 0.3558, 0.9409], ["Ti", 0.3142, 0.6543, 0.9262], ["Ti", 0.7158, 0.825, 0.6788], ["O", 0.6876, 0.0, 0.6829], ["O", 0.7993, 0.1238, 0.8457], ["O", 0.1789, 0.5129, 0.688], ["O", 0.8144, 0.6342, 0.6331], ["Sc", 0.6569, 0.4353, 0.8919], ["Sc", 0.2042, 0.0349, 0.7779], ["O", 0.2121, 0.9926, 0.8639], ["O", 0.1637, 0.8366, 0.6352], ["O", 0.9725, 0.2585, 0.7458]]}, "definitions": "The barrier for holes is the channel's valence edge less the insulator's, and that for electrons is the insulator's conduction edge less the channel's. By our own rule, the glass's valence edge passes over one filled level for every 20 anions, which in oxides usually puts it 0.2 to 0.7 eV under the highest, and with nitrogen can put it further. Its conduction edge passes over up to as many empty levels that are spread over fewer than ten atoms.", "run_times": ["r²SCAN and HSE06 on the channel's crystal (8 atoms): 8 s on 16 vCPUs (Intel Xeon).", "melt, quench and vibrations of the glass with PET-MAD, 6 runs (110 atoms): 2,311 to 3,301 s each on 4 vCPUs (AMD EPYC).", "r²SCAN relaxation of the glass in the DFT code, 6 runs (110 atoms): 186 to 826 s each on 16 vCPUs (AMD EPYC, Intel Xeon).", "levels of the glass in the DFT code, once with HSE06 and twice with dielectric-dependent PBE0, 6 runs (110 atoms): 238 to 871 s each on 16 vCPUs (AMD EPYC, Intel Xeon).", "melt and quench of the insulator on the channel with PET-MAD, 10 runs (279 atoms): 849 to 1,661 s each on 16 vCPUs (AMD EPYC, Intel Xeon).", "r²SCAN relaxation of the stack in the DFT code, 10 runs (375 atoms): 186 to 400 s each on 16 vCPUs (AMD EPYC, Intel Xeon)."]}